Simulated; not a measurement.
{"formula": "As2S3", "space_group": "P2_1/c", "property": "large polarons", "method": {"name": "r²SCAN+rVV10, by Fröhlich's model and Feynman's solution of it, from the band masses, the Born charges and the vibrations at Γ, with the response to a field in r²SCAN", "program": "dft", "known_error": "In our tests on six simple semiconductors and halides, the electrons' coupling lay within 20% of the value that follows from measurements in five (listed by Devreese, arXiv:cond-mat/0004497) and was half of it in CuCl (whose measured phonon we took from memory), and holes, edges of d or f bands and compounds of Pb, Bi or Po weren't tested."}, "notes": ["Spin–orbit coupling is left out. Where an edge is made of the levels of As, other than s levels, it can change that carrier's mass severalfold, and the other values change with the mass.", "Masses are in electron masses, at the polar phonons' energy from each band edge, and α is the Fröhlich coupling. The model leaves out short-range forces, which can trap a carrier whatever its α.", "Here k is in the reciprocal vectors of the cell that is given.", "The remaining notes are on the crystal's structure and ground state.", "The gap in r²SCAN+rVV10 is typically 20 to 30% too narrow, by our tests."], "structure": {"cell": {"a": 4.28, "b": 9.634, "c": 12.196, "beta": 110.06}, "sites": [["As", "4e", 0.0988, 0.3074, 0.2342], ["As", "4e", 0.3759, 0.179, 0.0129], ["S", "4e", 0.0572, 0.706, 0.1224], ["S", "4e", 0.1669, 0.1027, 0.1516], ["S", "4e", 0.3868, 0.6222, 0.9006]], "relaxed_in": "r²SCAN+rVV10", "starting_structure": "a measured one from the Crystallography Open Database"}, "values": {"electron_frohlich_coupling": 0.839, "electron_polaron_binding_meV": 28, "electron_polaron_mass_m_e": 1.5, "hole_frohlich_coupling": 0.965, "hole_polaron_binding_meV": 32, "hole_polaron_mass_m_e": 1.4, "mean_longitudinal_polar_phonon_meV": 33}, "ground_state": {"method": "r²SCAN+rVV10", "program": "dft", "energy_above_hull_meV_per_atom": 0, "magnetic_order": "none"}, "notes_on_the_results": {"notes": ["ε∞ is 6.90 and ε₀ is 9.43, and 1/ε∞ − 1/ε₀, as a mean over directions, is 0.0367. The longitudinal polar modes that screen most lie between 18 and 47 meV.", "Electrons, at a point near k = (0.07, 0.29, −0.31): the conductivity mass is 1.3, and α uses ⟨√m⟩² = 1.2. Summed over the polar modes, α is 0.84, and with a mean phonon of 33 meV the length √(ħ/2mω) is 9.8 Å. The polaron is bound by 28.1 meV, and its mass is 1.5. By direction and band, the masses run from about 0.65 to 2.3 or more, so one mass stands for them only roughly.", "Holes, at the zone-boundary point k = (0.5, 0, 0): the conductivity mass is 1.1, and α uses ⟨√m⟩² = 1.5. Summed over the polar modes, α is 0.96, and with a mean phonon of 32 meV the length √(ħ/2mω) is 8.8 Å. The polaron is bound by 31.6 meV, and its mass is 1.4. With the band's anisotropy, the coupling adds to the polaron's mass, to first order, as α = 1.33 would in a round band. By direction and band, the masses run from about 0.51 to 8.6 or more, so one mass stands for them only roughly.", "Each band within 0.12 eV of an edge is calculated out to 0.4 Å⁻¹ from it, and interpolated smoothly between the calculated directions. The conductivity mass is from the carriers' mean squared speed in those bands, by Boltzmann's weights. Their kT is set to two fifths of the phonons' energy, so that a parabolic band's current would be carried at that energy.", "For the coupling and the range of masses, a band is taken as a parabola in each direction, which understates α and the polaron's mass where it flattens further out. Where it doesn't reach the phonons' energy, the parabola is fitted where it comes nearest to that, and is rough. In the coupling, a split-off band counts by its Boltzmann factor at 300 K, or is left out if it's over 0.04 eV away and flat in some direction. A polaron's mass is the conductivity mass times the factor that Feynman's whole solution gives for the ellipsoid that best fits its band."]}, "run_times": {"this_property": ["r²SCAN+rVV10 finite-difference Γ-point phonons with their ground state (20 atoms, 45 k-points): 15 min on 16 vCPUs (Intel Xeon).", "r²SCAN DFPT permittivity and Born charges with their ground state (20 atoms, 45 k-points, 720-point k-mesh for the field's response in a reduced basis): 12 min on 16 vCPUs (Intel Xeon).", "r²SCAN+rVV10 single point with band energies, 2 runs (20 atoms, 20 k-points): 31 s (bands at 105 k-points) and 64 s (bands at 393 k-points) on 16 vCPUs.", "r²SCAN+rVV10 single point with band energies, 2 runs (20 atoms, 20 k-points, bands at 1 k-point): 25 to 26 s each on 4 vCPUs (Intel Xeon).", "Together these used 7.9 vCPU-hours."]}}